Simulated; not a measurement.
{"molecule": "BCl(NH3)", "what": "The cross section and rate for the ionisation of amminechloroboron by electrons, with its polarisability, in the gas", "formula": "H3BClN", "ligands": {"NH3": "ammine"}, "about": "Each species is calculated as one molecule in vacuum, in its lowest form found. Molecules are chosen to fill series, and some have never been made.", "series": ["The ions of MCl(NH3), in the gas", "The ions of B(NH3)X, in the gas", "The ions of BClL (L neutral), in the gas", "The ions of BClₙ(NH3), in the gas"], "method": {"structure": "The lowest form found of the neutral, a singlet, from starts that the learned potential OrbMol-v2 proposed. It was relaxed in ωB97X-D3(BJ), in PySCF.", "cross_section": "The binary-encounter-Bethe (BEB) model of Kim and Rudd (Phys. Rev. A 50, 3954), a formula with no fitted constant, on the binding and kinetic energies of Hartree–Fock orbitals from PySCF 2.15.1. Those are in def2-TZVP. The level with the largest share (99%) of the orbital that ωB97X-D3(BJ)'s ion lacks is moved to ωB97M-V's vertical ionisation energy, as is any that lies above that, and the others keep Hartree–Fock's energies, which are often too deep. The rates depend strongly on those levels, so they're rougher than the peak. It's the total over all the ions that a collision gives, but leaves out excitation followed by autoionisation. Orbitals of like energies are listed together. Atoms beyond Ne have that basis uncontracted, and SBKJC core potentials, after Huo and Kim (Chem. Phys. Lett. 319, 576). Ionisation from those cores is left out.", "on_G₀W₀'s_levels": "The same sum, on ωB97X-D3(BJ)'s orbitals in that basis, with their binding energies from PySCF's G₀W₀ (density-fitted, by analytic continuation), and with no level moved. Each estimates a band of the photoelectron spectrum, without spin–orbit coupling, though beyond about 20 eV a real band often breaks up into satellites. Levels that DFT puts deeper than 40 eV only keep DFT's energies, and are marked so. A level's make-up is Löwdin's, in the free atoms' orbitals.", "dipole_and_polarisability": "ωB97M-V without its VV10 term, in PySCF, with all electrons in x2c-TZVPPall and diffuse functions. The polarisability is the electronic part alone, from the dipole in small static fields."}, "checks_against_measurements": ["On 13 measured peak cross sections of main-group molecules (etchants, CO2 and halides of Si, Ga, Ge and Sn), BEB on Hartree–Fock's levels is off by a mean of 1.54 Å² (20.6%), and it misses the limits that were set beforehand (20% in values, 50% in their differences, and 85% of those with the right sign). Its mean signed error is -9.8%, and its largest is 3.71 Å². Its differences between related molecules are 38% off, and 10 of the 11 that are clearly not zero have the right sign. On those 13, BEB on G₀W₀'s levels is off by 22.7%, and misses the limits too. On 7 more (alcohols, oxides of nitrogen and C2H2), which are too few to judge, the two are off by 12.5% and 20.6%, or 16.1% and 19.5% with a rough value for SiMe4.", "The rates, and the cross sections away from the peak, aren't checked.", "On 240 measured photoelectron bands up to 20 eV, of 50 small closed-shell molecules with no metal (matched in order), G₀W₀ is off by a mean of 0.24 eV (1.6%) and at most 1.0 eV, which passes the limit of 3% that was set beforehand. On 58 measured first bands of closed shells, many with heavy atoms, G₀W₀ is off by a mean of 0.15 eV (1.3%) and at most 0.5 eV, which passes the limit of 3% that was set beforehand. Radicals' aren't checked.", "On 16 measured polarisabilities (of hydrides, halides, three metallocenes and OsO4), ωB97M-V is off by a mean of 0.31 Å³ (3.6%), which passes the limit of 6% that was set beforehand, as do its trends. It had no case like this one, so this counts as unchecked."], "vertical_ionisation_energy_eV": {"ωB97M-V": 7.28, "PBE0-D3(BJ)": 7.05, "r²SCAN-D4": 6.92, "B2GP-PLYP-D3(BJ)": 7.1, "CCSD(T)": 7.3}, "Hartree–Fock_orbitals_[binding_eV,kinetic_eV,electrons]": [[7.5, 25.1, 2, "moved to the ionisation energy"], [12.3, 25.1, 2], [12.5, 22.2, 2], [14.6, 29.4, 2], [18.9, 35.2, 2], [20.4, 36.4, 4], [29.4, 15.9, 2], [34.6, 49.1, 2], [208.2, 297.2, 2], [426.3, 601.8, 2]], "BEB_cross_section_Å²": {"8 eV": 0.237, "10 eV": 0.9, "12 eV": 1.46, "15 eV": 2.61, "20 eV": 4.38, "30 eV": 6.86, "50 eV": 8.7, "70 eV": 8.92, "100 eV": 8.46, "200 eV": 6.49, "500 eV": 3.71, "1000 eV": 2.23}, "its_peak": {"eV": 66, "Å²": 8.93}, "BEB_rate_coefficient_for_Maxwellian_electrons_m³_per_s": {"kT = 2 eV": {"value": 9.2e-16, "with_the_methods'_highest_and_lowest_ionisation_energies": [9e-16, 1.2e-15]}, "kT = 3 eV": {"value": 4.5e-15, "with_the_methods'_highest_and_lowest_ionisation_energies": [4.4e-15, 5.3e-15]}, "kT = 5 eV": {"value": 2e-14, "with_the_methods'_highest_and_lowest_ionisation_energies": [1.9e-14, 2.2e-14]}, "kT = 10 eV": {"value": 7.7e-14, "with_the_methods'_highest_and_lowest_ionisation_energies": [7.7e-14, 8.2e-14]}}, "on_G₀W₀'s_levels": {"G₀W₀_levels_[binding_eV,kinetic_eV,electrons,make-up]": [[7.3, 26.6, 2, "44% B 2s, 34% B 2p"], [11.7, 25.6, 2, "89% Cl 3p"], [12.0, 22.4, 2, "90% Cl 3p"], [13.8, 30.1, 2, "61% Cl 3p"], [17.4, 35.4, 2, "54% N 2p"], [19.3, 37.1, 4, "66% N 2p, 29% H 1s"], [25.0, 16.2, 2, "78% Cl 3s"], [30.6, 49.8, 2, "60% N 2s, 31% H 1s"], [187.6, 296.6, 2, "100% B 1s", "DFT's"], [394.8, 601.3, 2, "100% N 1s", "DFT's"]], "BEB_cross_section_Å²": {"8 eV": 0.235, "10 eV": 0.881, "12 eV": 1.47, "15 eV": 2.78, "20 eV": 4.7, "30 eV": 7.39, "50 eV": 9.36, "70 eV": 9.57, "100 eV": 9.05, "200 eV": 6.92, "500 eV": 3.95, "1000 eV": 2.37}, "its_peak": {"eV": 64, "Å²": 9.59}, "BEB_rate_coefficient_for_Maxwellian_electrons_m³_per_s": {"kT = 2 eV": 9.3e-16, "kT = 3 eV": 4.6e-15, "kT = 5 eV": 2.1e-14, "kT = 10 eV": 8.2e-14}, "agreement": "Its first level, at 7.26 eV, is within 1% of ωB97M-V's vertical ionisation energy. Its peak is 7% above that on Hartree–Fock's levels, and its rate at kT = 3 eV is 3% above theirs."}, "in_ωB97M-V": {"dipole_moment_D": 5.78, "mean_polarisability_Å³": 8.78}, "atoms_in_ωB97X-D3(BJ)_Å": "B 0.000 0.000 0.000; Cl -1.060 -1.468 0.120; N 0.140 0.096 -1.687; H -0.648 -0.280 -2.220; H 0.974 -0.448 -1.917; H 0.323 1.061 -1.945", "run_times": ["ωB97X-D3(BJ) relaxations of a neutral species, with its vibrations, and its single points in four functionals and with spin–orbit coupling, and its ions at that structure, its Hartree–Fock orbitals and its dipole in small fields, in PySCF (6 atoms): 219 s on 4 vCPUs (AMD EPYC).", "a repeat of a neutral's Hartree–Fock orbitals, in PySCF (6 atoms): 7 s on 16 vCPUs (AMD EPYC).", "ωB97X-D3(BJ) single points of a neutral and its cation, with the neutral's Hartree–Fock orbitals and G0W0 levels, in PySCF (6 atoms): 23 s on 4 vCPUs (AMD EPYC)."]}